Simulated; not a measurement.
{"formula": "Cs2SiOSe2", "space_group": "C2/m", "property": "refractive index and optical absorption", "method": {"name": "r²SCAN+rVV10 by independent particles, moved to HSE06's gap, without excitons, local fields, phonons or spin–orbit coupling", "program": "dft", "known_error": "In our tests on 54 crystals with direct gaps over 1.2 eV, it missed the refractive index measured below the gap by 3% on average, while Abbe numbers were about a quarter too high, and absorption near the edge was often only half the measured."}, "notes": ["The onsets share the error of HSE06's gap. In our tests on 150 semiconductors to which it gave 1 to 4 eV, HSE06 missed the measured gap by 0.3 eV on average, and was up to about 1 eV too narrow in ionic ones.", "The remaining notes are on the crystal's structure and ground state.", "The gap in r²SCAN+rVV10 is typically 20 to 30% too narrow, by our tests."], "values": {"refractive_index_at_long_wavelengths": 1.87, "electronic_permittivity": 3.51, "refractive_index_at_589_nm": 1.93, "refractive_index_at_589_nm_by_polarisation": {"along b": 1.82, "at 58° from c": 1.9, "at 17° from a": 2.06}, "birefringence_at_long_wavelengths": 0.197, "birefringence_at_589_nm": 0.233, "abbe_number": 22, "onset_of_direct_absorption_at_1_per_μm_eV": 4.16, "onset_above_band_gap_eV": 0.28, "onset_of_direct_absorption_at_10_per_μm_eV": 4.52, "direct_absorption_at_589_nm_per_μm": 0, "efficiency_of_an_ideal_solar_cell_0.5_μm_thick_by_direct_absorption_percent": 0.0}, "structure": {"cell": {"a": 14.35, "b": 7.148, "c": 10.098, "beta": 130.94}, "sites": [["Cs", "4i", 0.0656, 0, 0.3138], ["Cs", "4i", 0.2862, 0, 0.1893], ["Si", "4i", 0.4037, 0, 0.8479], ["O", "4g", 0, 0.3332, 0], ["Se", "4i", 0.2197, 0, 0.7732], ["Se", "4i", 0.3989, 0, 0.6242]], "relaxed_in": "r²SCAN+rVV10", "starting_structure": "a calculated one from the Open Quantum Materials Database"}, "ground_state": {"method": "r²SCAN+rVV10", "program": "dft", "energy_above_hull_meV_per_atom": 70, "magnetic_order": "none"}, "notes_on_the_results": {"notes": ["Every transition is moved up by 0.56 eV, which makes the least direct gap 3.87 eV, as in HSE06. That is also its band gap.", "The transition across r²SCAN+rVV10's least direct gap, at Γ, is forbidden or nearly so: its Kane energy 2|p|²/m is under 0.01 eV. The first transition at that point whose mean Kane energy is 1 eV or more lies 0.16 eV higher.", "Some polarisation reaches 1 per μm at 4.05 eV, and at 4.37 eV all of them do, a spread of 0.32 eV. The first polarisation lies at 15° from a and the last along b, 90° apart.", "Up to 11 eV, the mean ε₂, smoothed by 0.1 eV, has peaks of 4.3 at 5.9 eV and 4.8 at 8.1 eV."]}, "run_times": {"this_property": ["HSE06 single point with band energies (12 atoms, 18 k-points, bands at 4 k-points): 13 s on 16 vCPUs (Intel Xeon).", "r²SCAN+rVV10 single point with independent-particle optics (12 atoms, 45 k-points, 128 bands, k·p interpolation between the k-points): 78 s on 4 vCPUs (Intel Xeon).", "r²SCAN+rVV10 single point with independent-particle optics (12 atoms, 45 k-points, 1 k-point for the optics, 28 empty bands): 47 s on 4 vCPUs (Intel Xeon).", "Together these used 12 vCPU-minutes."]}}